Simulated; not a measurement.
{"series": "CH3C(CH3)NCHC* → CH3C(CH2)NCHC* + H*, on the clean faces of conductors", "what_changes": "the face", "about": "These values are gathered from the members' own records, and the series may have further members that aren't given here. A pair of members is compared in the methods that have both. The methods disagree on it if two put it in opposite orders, each by more than any stated margin, and it's otherwise too close to tell if one is within that margin. Signs are counted likewise. A percentage is null where the mean size is within the margin. Agreement between methods doesn't show that they're right.", "quantities": [{"quantity": "the reaction's energy, in eV", "methods_and_checks": ["Plane-wave PAW DFT. rev-vdW-DF2 made the structures and vibrations, from starts that learned potentials proposed, and r²SCAN+rVV10, optB88-vdW and RPBE are single points on those structures. optB88-vdW is close kin to rev-vdW-DF2, so their agreement shows little, and RPBE has no dispersion, so it binds large fragments too weakly. A star marks what is adsorbed. Each fragment is alone in its cell on a clean face, where a film that grows is crowded and rough. Energies are electronic, with no zero-point energy unless they say so. Against 9 binding energies of H, O and small molecules on Ru, Rh and Ir, derived from measurements, the mean absolute error was 0.33 eV (29% of the mean size) in rev-vdW-DF2, 0.49 (43%) in r²SCAN+rVV10, 0.33 (29%) in optB88-vdW and 0.29 (25%) in RPBE. In rev-vdW-DF2, all of them were too strong. RPBE's error is mostly that of NH₃ and two alkanes, which it binds too weakly or not at all. In rev-vdW-DF2, 7 differences between them of over 0.2 eV (0.61 on average) were 25% off, and 100% had the right sign. So rev-vdW-DF2 missed our pass mark (0.2 eV and 25%, with differences under 50% off and 85% right in sign). Trends between faces are barely tested. No measured case had a halogen, a precursor or a large ligand, or was on Mo or a compound."], "members": [{"member": "CoSi₂(111)", "rev-vdW-DF2": 0.25, "r²SCAN+rVV10": 0.01, "optB88-vdW": 0.37, "RPBE": 0.56}, {"member": "NiSi₂(111)", "rev-vdW-DF2": 0.01, "r²SCAN+rVV10": -0.08, "optB88-vdW": -0.02, "RPBE": 0.2}], "agreement": {"margin": 0.05, "all methods but RPBE": {"on_each_member's_sign": {"agree": 0, "disagree": 0, "too_close_to_tell": 2}, "on_each_pair's_order": {"agree": 1, "disagree": 0}}, "all methods": {"on_each_member's_sign": {"agree": 0, "disagree": 1, "too_close_to_tell": 1}, "on_each_pair's_order": {"agree": 1, "disagree": 0}}, "r²SCAN+rVV10 against rev-vdW-DF2": {"on_each_member's_sign": {"agree": 0, "disagree": 0, "too_close_to_tell": 2}, "on_each_pair's_order": {"agree": 1, "disagree": 0}, "mean_difference": -0.165, "mean_absolute_difference_as_percent_of_the_mean_size": 126.9, "mean_absolute_difference_in_changes_between_members_as_percent_of_their_mean_size": 62.5}, "optB88-vdW against rev-vdW-DF2": {"on_each_member's_sign": {"agree": 1, "disagree": 0, "too_close_to_tell": 1}, "on_each_pair's_order": {"agree": 1, "disagree": 0}, "mean_difference": 0.045, "mean_absolute_difference_as_percent_of_the_mean_size": 57.7, "mean_absolute_difference_in_changes_between_members_as_percent_of_their_mean_size": 62.5}, "RPBE against rev-vdW-DF2": {"on_each_member's_sign": {"agree": 1, "disagree": 0, "too_close_to_tell": 1}, "on_each_pair's_order": {"agree": 1, "disagree": 0}, "mean_difference": 0.25, "mean_absolute_difference_as_percent_of_the_mean_size": 192.3, "mean_absolute_difference_in_changes_between_members_as_percent_of_their_mean_size": 50.0}}}, {"quantity": "the barrier, as the rise from the reactants to the highest of them, the top and the products, in eV", "methods_and_checks": ["Plane-wave PAW DFT. rev-vdW-DF2 made the structures and vibrations, from starts that learned potentials proposed, and r²SCAN+rVV10, optB88-vdW and RPBE are single points on those structures. optB88-vdW is close kin to rev-vdW-DF2, so their agreement shows little, and RPBE has no dispersion, so it binds large fragments too weakly. A star marks what is adsorbed. Each fragment is alone in its cell on a clean face, where a film that grows is crowded and rough. Energies are electronic, with no zero-point energy unless they say so. Against 15 barriers of small molecules on Ru, Rh, Ir and NiAl, derived from measurements (three are those of functionals that match molecular beams, one of them RPBE), the mean absolute error was 0.41 eV (46% of the mean size) in rev-vdW-DF2, 0.50 (55%) in r²SCAN+rVV10, 0.35 (39%) in optB88-vdW and 0.16 (18%) in RPBE. On average rev-vdW-DF2 put the 7 from the gas 0.56 eV (77%) too low, the 5 splittings on the surface 0.29 eV (31%) too low and the 3 recombinations 0.28 eV (22%) too high. In rev-vdW-DF2, 29 differences between them of over 0.2 eV (0.87 on average) were 58% off, and 86% had the right sign. So rev-vdW-DF2 missed our pass mark (0.2 eV and 25%, with differences under 50% off and 85% right in sign). RPBE met it. Trends between faces are barely tested. No measured case had a halogen, a precursor or a large ligand, or was on Mo or a silicide."], "members": [{"member": "CoSi₂(111)", "rev-vdW-DF2": 0.8, "r²SCAN+rVV10": 0.78, "optB88-vdW": 0.85, "RPBE": 0.94}, {"member": "NiSi₂(111)", "rev-vdW-DF2": 0.57, "r²SCAN+rVV10": 0.56, "optB88-vdW": 0.58, "RPBE": 0.71}], "agreement": {"margin": 0.05, "all methods but RPBE": {"on_each_member's_sign": {"agree": 2, "disagree": 0}, "on_each_pair's_order": {"agree": 1, "disagree": 0}}, "all methods": {"on_each_member's_sign": {"agree": 2, "disagree": 0}, "on_each_pair's_order": {"agree": 1, "disagree": 0}}, "r²SCAN+rVV10 against rev-vdW-DF2": {"on_each_member's_sign": {"agree": 2, "disagree": 0}, "on_each_pair's_order": {"agree": 1, "disagree": 0}, "mean_difference": -0.015, "mean_absolute_difference_as_percent_of_the_mean_size": 2.2, "mean_absolute_difference_in_changes_between_members_as_percent_of_their_mean_size": 4.3}, "optB88-vdW against rev-vdW-DF2": {"on_each_member's_sign": {"agree": 2, "disagree": 0}, "on_each_pair's_order": {"agree": 1, "disagree": 0}, "mean_difference": 0.03, "mean_absolute_difference_as_percent_of_the_mean_size": 4.4, "mean_absolute_difference_in_changes_between_members_as_percent_of_their_mean_size": 17.4}, "RPBE against rev-vdW-DF2": {"on_each_member's_sign": {"agree": 2, "disagree": 0}, "on_each_pair's_order": {"agree": 1, "disagree": 0}, "mean_difference": 0.14, "mean_absolute_difference_as_percent_of_the_mean_size": 20.4, "mean_absolute_difference_in_changes_between_members_as_percent_of_their_mean_size": 0.0}}}]}